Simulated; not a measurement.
{"property": "core-level binding energies and their shifts (XPS)", "surface": "amorphous InGaZnO₄ with 6.9 OH per nm²", "species": "SiCl4 (silicon tetrachloride), adsorbed whole. Its Si is bonded to 2 O of the surface; 1 of its Cl is bonded to 1 Zn of the surface. It accepts 3 hydrogen bonds.", "structure_from": "r²SCAN+rVV10 in our DFT code relaxed it, after a search with a learned potential. It's the lowest structure found in which the adsorbate stays whole, but the search also met a lower product of a reaction. In that functional it lies at -1.26 eV from the clean slab and the free adsorbate.", "series": ["Core levels after adsorption of the chlorosilanes on amorphous InGaZnO₄ with 6.9 OH per nm², changing the number of Cl", "Core levels after adsorption of the methylchlorosilanes on amorphous InGaZnO₄ with 6.9 OH per nm², changing the number of Cl", "Core levels after adsorption of the compounds SiX4 on amorphous InGaZnO₄ with 6.9 OH per nm², changing the ligands", "Core levels after adsorption of the compounds MCl4 on amorphous InGaZnO₄ with 6.9 OH per nm², changing the central atom M", "Core levels after adsorption of SiCl4 on hydroxylated amorphous oxides, changing the oxide"], "slab": "The slab was cut from a glass that the learned potential PET-MAD-S 1.6 quenched from the melt, and that r²SCAN+rVV10 relaxed to zero stress. Its lower part is held, and carries three split water molecules. That potential placed the water, and annealed the slab, and r²SCAN+rVV10 then chose among several forms. Here its cell has 55 O, 12 Zn, 12 In, 12 Ga, 14 H, Si and 4 Cl in all, on 1.16 nm², which makes 0.86 of the added species per nm². This is one patch of 1.2 nm² of one glass, whose sites differ from each other and from other patches'. The clean face is metastable, as a rearranged form of a slab of 105 atoms lies about 0.4 eV lower in r²SCAN+rVV10.", "definition": "A binding energy is the energy that takes one electron out of that atom's core shell, with the other electrons relaxed and the nuclei held, as in the main line of an X-ray photoelectron spectrum (XPS). It counts from the clean face's vacuum level, with the substrate's own lines held where they are on the clean face, as spectra are aligned in practice. A measured spectrum counts from the sample's Fermi level, and so lies several eV lower, so it's the distances between the lines here, the substrate's included, that compare with one. A shift is this line less the other, so that a positive one is a higher binding energy. Its initial-state part is the change in the depth of the shell's Kohn–Sham level without a hole, and its final-state part is the rest, which is negative where the hole is better screened. Satellites, multiplets and vibrations are left out.", "method": "Plane-wave PAW DFT in VASP 6.6.1, in r²SCAN, HSE06 and PBEsol, all on that one structure, with a cutoff of 450 eV, real-space projectors, Gaussian smearing of 0.05 eV, the Γ point, and the Coulomb kernel cut off across the vacuum. The PAW files are O, Zn, In_d, Ga_d, H, Si_GW and Cl_GW. Each energy is the difference of two self-consistent total energies, with and without the hole (ΔSCF). The hole is spherical and has no spin, and the rest of the core is frozen. The runs have no spin. The electron leaves the slab. Our own classical correction turns the thin slab, with a hole in every cell, into a thick solid with one hole. It treats the hole as a charge in a layered dielectric (after Komsa and Pasquarello, Phys. Rev. Lett. 110, 095505, 2013), whose permittivity is the slab's own answer to a field in r²SCAN. With a hole the bands' fillings are held, with few or no empty bands, so VASP's warnings of too few bands and of their order are expected. The energy is minimised until a step gains under 3 meV, or for at most 16 steps (twice, if those still gain over 30), in PBEsol from the ground state's orbitals, and then in each other functional from the last one's. That aims at the state which grows out of the ground state, though where the hole pulls an empty level down, electrons can drift into it. Charges are Bader's, from critic2, and count the hole's own. They're only a rough guide to a shift, since a hole makes its atom's basin swell, and the border between two atoms of one element moves easily. So a species' gain of Bader electrons overstates what the hole draws from the slab, most of all where its atom is bonded to the surface. A bond here is a distance within about 0.4 Å of the sum of two covalent radii.", "scale": "The calculation gives only differences, so each functional is made to match one measured line of each element, which no shift depends on: Si 2p3/2 at 107.1 eV in SiH4 gas (our estimate from the 107.3 eV that Ozaki et al., 2016 give for Si 2p, which we take for the doublet's centre); Cl 2p3/2 at 207.39 eV in HCl gas (as given by Beach, 1985); Zn 2p3/2 at 1021.8 eV from the Fermi level in zinc (as given by the X-Ray Data Booklet), with HSE06 made to match r²SCAN on ZnMe2 gas instead; O 1s at 539.9 eV in H2O gas (as given by Ozaki et al., 2016); Ga 2p3/2 at 1116.4 eV from the Fermi level in gallium (as given by the X-Ray Data Booklet), with HSE06 made to match r²SCAN on GaMe3 gas instead; In 3d5/2 at 443.9 eV from the Fermi level in indium (as given by the X-Ray Data Booklet), with HSE06 made to match r²SCAN on InMe3 gas instead. ", "known_errors": "Our lab check was on OH, water and small molecules on oxides, half of them on TiO₂. r²SCAN missed 14 measured shifts between two lines of one element in one sample by 0.30 eV on average, or 11% of their mean size (HSE06 by 0.31 eV and PBEsol by 0.29 eV), and by 1.1 at most, and had the right sign in 14 of the 14 of 0.2 eV or more. It missed 4 distances between lines of unlike elements by 0.34 eV on average, or 0.16% (HSE06 by 0.26 eV and PBEsol by 0.53 eV), and by 0.5 at most. That met our own marks. It had no case like this one, with such a species on this sort of substrate, so these values' errors may be larger. The scale of Zn, Ga and In is set in a metallic crystal, and carries over to other materials less well. On such scales r²SCAN's binding energies of gases were off from measurements by -0.1 to +0.1 eV for Sn, -1.2 to -0.3 eV for Ti, -1.1 to -0.3 eV for Cr, +0.3 to +0.4 eV for Fe and +0.2 to +0.9 eV for Co (at most 0.3%), and no other element was tested. A distance between such a line and another element's has that error too, and shifts between like compounds should be surer. On the molecules by which we chose the PAW files, r²SCAN's shifts differed on average from those of all-electron PySCF, whose whole core relaxes, by 0.18 eV for Si (7%; 6 molecules; 0.11 eV in the final-state part alone), 0.09 eV for Cl (3%; 7 molecules; 0.03 eV in the final-state part alone), 0.14 eV for Zn (6%; 3 molecules; 0.29 eV in the final-state part alone), 0.03 eV for O (2%; 8 molecules; 0.05 eV in the final-state part alone), 0.04 eV for Ga (2%; 4 molecules; 0.29 eV in the final-state part alone) and 0.04 eV for In (2%; 3 molecules; 0.08 eV in the final-state part alone). In tests on a few insulators and semiconductors, a line moved by 0.03 eV on average and 0.16 at most with the holes twice as far apart, at the same coverage (21 holes, in PBEsol); by 0.03 eV on average and 0.10 at most with a thicker slab (9 holes, in PBEsol); by 0.01 eV on average and 0.08 at most with a finer k-mesh (15 holes, in PBEsol); by 0.03 eV on average and 0.13 at most with a cutoff of 600 eV and exact projectors (9 holes, in r²SCAN). Between our thin slabs of one compound, the distance of the substrate's own lines from each other varies by up to about 0.4 eV (0.7 in SrTiO₃). No shift of a surface species from a free molecule was checked against measurements, and such a one also has the error of the face's vacuum level. The lines are for this coverage, and include the field of the species in the other cells. In three PBEsol tests outside metals, a quarter of the coverage moved a line by 0.14 to 0.37 eV, or 14 to 27% of the species' change to the vacuum level. A line also depends on its structure: bonds 0.02 Å shorter moved one molecule's Hf 4f by 0.22 eV.", "substrate": {"about": "Its own lines are of a hole on one atom near the clean slab's middle, which is only 5 Å under its outermost atoms, moved by their initial-state shifts to the mean of that element's atoms there.", "binding_energy_eV": {"In 3d5/2": {"r²SCAN": 448.97, "HSE06": 449.05, "PBEsol": 448.82}, "Ga 2p3/2": {"r²SCAN": 1121.72, "HSE06": 1121.84, "PBEsol": 1121.49}, "Zn 2p3/2": {"r²SCAN": 1025.85, "HSE06": 1025.97, "PBEsol": 1025.75}, "O 1s": {"r²SCAN": 534.55, "HSE06": 534.54, "PBEsol": 534.64}}, "standard_deviation_of_those_atoms'_levels_in_r²SCAN_eV": {"In": 0.35, "Ga": 0.36, "Zn": 0.21, "O": 0.43}, "electronic_permittivity_in_the_slab's_middle_in_r²SCAN": 4.0, "change_of_the_vacuum_level_from_the_clean_face's_in_r²SCAN_eV": 0.75}, "lines": [{"line": "Si 2p3/2", "atom": "Si1", "which_is": "Si in SiCl4, bonded to 4 Cl, and to 2 O of the surface", "atoms_like_it_with_itself": 1, "bond_lengths_ang": {"Cl": [2.14, 2.17, 2.27, 2.33], "surface O": [1.77, 1.83]}, "height_over_the_clean_face's_outermost_heavy_atom_ang": -0.2, "binding_energy_eV": {"r²SCAN": 108.29, "HSE06": 108.44, "PBEsol": 107.97}, "shifts": [{"from": "free SiCl4's Si bonded to 4 Cl", "eV": {"r²SCAN": -1.91, "HSE06": -1.83, "PBEsol": -2.02}, "initial-state_part_in_r²SCAN_eV": -0.53, "final-state_part_in_r²SCAN_eV": -1.38}], "in_r²SCAN": {"bader_charge_without_and_with_the_hole_e": [2.97, 2.4], "species'_gain_of_bader_electrons_with_the_hole": 0.41, "correction_for_the_hole's_images_already_included_eV": 2.84}}, {"line": "Cl 2p3/2", "atom": "Cl2", "which_is": "Cl in SiCl4, bonded to Si, and to Zn of the surface", "atoms_like_it_with_itself": 1, "bond_lengths_ang": {"Si": [2.33], "surface Zn": [2.5]}, "hydrogen_bonds": ["accepted from O, 2.54 Å from the H"], "height_over_the_clean_face's_outermost_heavy_atom_ang": -1.5, "binding_energy_eV": {"r²SCAN": 203.55, "HSE06": 203.57, "PBEsol": 203.5}, "shifts": [{"from": "free SiCl4's Cl bonded to Si", "eV": {"r²SCAN": -3.17, "HSE06": -3.15, "PBEsol": -3.2}, "initial-state_part_in_r²SCAN_eV": -1.47, "final-state_part_in_r²SCAN_eV": -1.7}], "in_r²SCAN": {"bader_charge_without_and_with_the_hole_e": [-0.71, -0.02], "species'_gain_of_bader_electrons_with_the_hole": 0.2, "correction_for_the_hole's_images_already_included_eV": 2.71}}, {"line": "Cl 2p3/2", "atom": "Cl3", "which_is": "Cl in SiCl4, bonded to Si", "atoms_like_it_with_itself": 3, "bond_lengths_ang": {"Si": [2.17]}, "hydrogen_bonds": ["accepted from O, 2.45 Å from the H"], "height_over_the_clean_face's_outermost_heavy_atom_ang": 1.0, "binding_energy_eV": {"r²SCAN": 203.72, "HSE06": 203.74, "PBEsol": 203.68}, "shifts": [{"from": "free SiCl4's Cl bonded to Si", "eV": {"r²SCAN": -3.0, "HSE06": -2.98, "PBEsol": -3.01}, "initial-state_part_in_r²SCAN_eV": -1.77, "final-state_part_in_r²SCAN_eV": -1.23}], "in_r²SCAN": {"bader_charge_without_and_with_the_hole_e": [-0.75, 0.01], "species'_gain_of_bader_electrons_with_the_hole": 0.16, "range_of_the_like_atoms'_initial-state_shifts_from_this_one_eV": [-0.01, 0.19], "correction_for_the_hole's_images_already_included_eV": 2.97}}, {"line": "Zn 2p3/2", "atom": "Zn4", "which_is": "surface Zn bonded to 4 O, and to Cl of the species", "atoms_like_it_with_itself": 1, "bond_lengths_ang": {"O": [1.92, 1.96, 2.02, 2.19], "species Cl": [2.5]}, "height_over_the_clean_face's_outermost_heavy_atom_ang": -3.4, "binding_energy_eV": {"r²SCAN": 1026.1, "HSE06": 1026.22, "PBEsol": 1025.96}, "shifts": [{"from": "the substrate's own line", "eV": {"r²SCAN": 0.25, "HSE06": 0.25, "PBEsol": 0.21}, "initial-state_part_in_r²SCAN_eV": 0.11, "final-state_part_in_r²SCAN_eV": 0.14}], "in_r²SCAN": {"bader_charge_without_and_with_the_hole_e": [1.32, 1.91], "correction_for_the_hole's_images_already_included_eV": 2.55}}, {"line": "O 1s", "atom": "O5", "which_is": "surface O bonded to H and 2 Zn, and to Si of the species", "atoms_like_it_with_itself": 1, "bond_lengths_ang": {"H": [0.97], "Zn": [2.18, 2.19], "species Si": [1.77]}, "height_over_the_clean_face's_outermost_heavy_atom_ang": -1.7, "binding_energy_eV": {"r²SCAN": 537.51, "HSE06": 537.53, "PBEsol": 537.41}, "shifts": [{"from": "the substrate's own line", "eV": {"r²SCAN": 2.96, "HSE06": 3.0, "PBEsol": 2.76}, "initial-state_part_in_r²SCAN_eV": 1.78, "final-state_part_in_r²SCAN_eV": 1.18}], "in_r²SCAN": {"bader_charge_without_and_with_the_hole_e": [-1.43, -0.92], "correction_for_the_hole's_images_already_included_eV": 2.68}}, {"line": "O 1s", "atom": "O6", "which_is": "surface O bonded to H and Ga, and to Si of the species", "atoms_like_it_with_itself": 1, "bond_lengths_ang": {"H": [0.97], "Ga": [1.92], "species Si": [1.83]}, "height_over_the_clean_face's_outermost_heavy_atom_ang": -0.5, "binding_energy_eV": {"r²SCAN": 538.07, "HSE06": 538.1, "PBEsol": 537.96}, "shifts": [{"from": "the substrate's own line", "eV": {"r²SCAN": 3.53, "HSE06": 3.56, "PBEsol": 3.31}, "initial-state_part_in_r²SCAN_eV": 2.05, "final-state_part_in_r²SCAN_eV": 1.48}], "in_r²SCAN": {"bader_charge_without_and_with_the_hole_e": [-1.41, -0.88], "correction_for_the_hole's_images_already_included_eV": 2.79}}], "agreement_of_the_functionals": {"shifts_whose_sign_they_agree_on": 6, "shifts_whose_sign_they_disagree_on": 0, "their_mean_span": "0.13 eV, or 5% of the shifts' mean size"}, "clean_face's_top_atoms'_binding_energies_in_r²SCAN_eV": ["O bonded to H, Ga and In, 2.7 Å deep: 535.99", "O bonded to H, Ga and In, 0.3 Å deep: 537.20", "Zn bonded to 4 O, 1.8 Å deep: 1026.25", "O bonded to H and Ga, 0.0 Å deep: 536.09", "O bonded to H and Ga, 0.4 Å deep: 536.46", "O bonded to H and 2 Zn, 1.8 Å deep: 536.45", "O bonded to H, In and Zn, 0.5 Å deep: 535.83"], "structure": {"about": "In Å, with z along the outward normal. The atoms with lines are numbered, and the rest of the species and the slab's nearest atoms follow.", "cell_ang": [[10.829, 0.0, 0.0], [0.318, 10.751, 0.0], [0.0, 0.0, 24.0]], "atoms": ["Si1 0.00 0.00 0.00", "Cl2 0.10 -1.91 -1.33", "Cl3 -0.13 1.83 1.15", "Zn4 -0.07 -0.37 -3.29", "O5 -0.40 0.84 -1.51", "O6 1.77 0.31 -0.37", "Cl 0.53 -1.20 1.69", "Cl -2.21 -0.46 0.20", "H 2.25 0.51 0.44", "H 0.05 1.70 -1.62", "O 1.85 -0.30 -3.34", "Ga 2.88 0.24 -1.92", "O -0.93 -1.68 -4.47", "O -1.27 1.07 -4.01", "Zn -2.41 1.34 -2.19", "H -2.40 2.24 0.34", "H 8.47 -1.94 -1.97", "H 2.24 -2.69 0.45", "Zn -1.82 -0.04 -5.41", "Zn 6.04 -0.61 -1.09", "Zn 0.14 -1.87 -6.00", "O 3.62 1.84 -2.33", "O 4.06 -1.15 -1.95", "O -2.91 2.54 -0.43", "O 0.53 3.31 -3.43", "O -2.26 3.13 -2.92", "Ga 2.91 -1.46 -4.30", "O 5.98 -2.37 -0.45", "H -0.48 -5.07 -0.51", "O 7.85 -2.36 -2.58", "H 5.68 1.10 0.75", "O 2.90 -3.33 0.14"]}, "run_times": ["the ground state of a slab in VASP, in PBEsol and then r²SCAN and then HSE06, with its answer to a field (110 atoms): 1,241 s on 16 vCPUs (AMD EPYC).", "a core hole of a slab in VASP, in PBEsol and then r²SCAN and then HSE06, 6 runs (110 atoms): 914 to 1,777 s each on 16 vCPUs (AMD EPYC, Intel Xeon)."]}